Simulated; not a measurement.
{"formula": "EuAuIn", "space_group": "Pnma", "property": "Mössbauer parameters", "of": {"nucleus": "197Au"}, "method": {"name": "r²SCAN", "program": "dft", "known_error": "Those of linear gold(I) were 11 to 38% too small, and those of square-planar gold(III) up to 1.9 mm/s off, most of all where the measured one is near zero. These runs use the DFT code's usual PAW data, as the ground state did."}, "notes": ["The hyperfine field rests on the calculated magnetic order, leaves out its orbital and dipolar parts, which can be as large, and isn't given as a value. It has hardly been tested at this nucleus, and may be several times off.", "Spin–orbit coupling is left out, which can move the gradients at and beside Eu, Au and In. In our tests it moved some heavy elements' by next to nothing, and Bi's in Bi₂Se₃ by over half.", "The gradients are those of the magnetic state, whose order, uneven filling of the orbitals or slight distortion can give a site a gradient or an asymmetry that the structure's symmetry forbids.", "The line was fitted to shifts from −1.47 to +2.45 mm/s, so one outside that range may be further off.", "The remaining notes are on the crystal's structure and ground state.", "r²SCAN puts Eu's filled 4f levels too high, which narrows the gap of a compound of divalent Eu or closes it, and its volume can be 5% too small.", "r²SCAN can choose the wrong magnetic order in a metal."], "caution": "The crystal's structure or ground state is in some doubt; see the notes after the results.", "values": {"sites": {"Au": {"isomer_shift_mm_per_s": null, "quadrupole_splitting_mm_per_s": 2.42, "Vzz_1e21_V_per_m2": 22.7, "asymmetry": 0.21, "Vzz_axis": "at 75° to its shortest bond (to In)", "contact_hyperfine_field_T": null}}}, "structure": {"cell": {"a": 7.581, "b": 4.747, "c": 8.362}, "sites": [["Eu", "4c", 0.0221, 0.25, 0.1888], ["Au", "4c", 0.2796, 0.25, 0.8904], ["In", "4c", 0.1636, 0.25, 0.5693]], "relaxed_in": "r²SCAN", "starting_structure": "a measured one from the Crystallography Open Database"}, "ground_state": {"method": "r²SCAN", "program": "dft", "energy_above_hull_meV_per_atom": 0, "magnetic_order": "antiferromagnetic", "kind_of_order_is_decided_in_this_method": false}, "notes_on_the_results": {"notes": ["The parameters are for atoms at rest. Velocities are for the γ ray of 77.3 keV. The splitting has the sign of eQVzz, for the ground level's tabulated quadrupole moment Q of +547 mb (Stone, IAEA, INDC(NDS)-0833, 2021).", "At Au the isomer shift comes out as +4.63 mm/s.", "At Au the calculation gives a contact hyperfine field of size 23.7 T.", "By Löwdin's projections in the DFT code, Au's d orbitals hold 9.60 electrons, and dxy + dx²−y² − (dxz + dyz)/2 − dz² is −0.01, with z along the axis of Vzz. These counts move charge from anions to cations, so they compare only between sites with like neighbours, and to about 0.03 electron. A positive imbalance makes Vzz more positive, but uneven p orbitals, which aren't counted, often outweigh it.", "The isomer shift is against a source in Pt, from the density at the nucleus by a straight line that is fitted to the measured shifts of 12 sites. It misses those by nearly a fifth of their range, so the shift isn't given as a value.", "The remaining notes are on the crystal's structure and ground state.", "The magnetic order is undecided, since the lowest states are too close to rank with confidence.", "In its magnetic order, a distortion strains the crystal by up to 0.2%, which is averaged out in the structure that is given.", "Spin–orbit coupling takes the ground state's density of states at the Fermi level from 0.60 to 0.88 per eV per atom. So large a change may come from a sharp peak, and is then unreliable."]}, "run_times": {"this_property": ["r²SCAN single point with electric field gradients (24 atoms, 336 k-points, spin-polarised): 6.4 min on 16 vCPUs (Intel Xeon).", "r²SCAN single point with electric field gradients on a coarser k-mesh as a check (24 atoms, 144 k-points, spin-polarised): 3.0 min on 16 vCPUs (Intel Xeon).", "r²SCAN single point (24 atoms, 160 k-points, spin-polarised): 2.2 min on 16 vCPUs (AMD EPYC).", "Together these used 3.1 vCPU-hours."]}}